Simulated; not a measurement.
{"formula": "Pd4CuAu4", "space_group": "I4/mmm", "property": "orbital make-up of the electronic states", "method": {"name": "r²SCAN, with Löwdin's projections of the states", "program": "our DFT code", "known_error": "In our tests on 61 crystals, our DFT code and VASP agreed within 0.05 eV on a centre and 1 point on a share nine times in ten, but another choice of orbitals often changes a share by 10 to 60% of itself, and typically moves a centre by 0.1 eV, or by 0.3 for an early metal's d and 0.7 for a metal's p."}, "notes": ["Our DFT code projects the states on free atoms' orbitals, made orthogonal by Löwdin's method, and our own script averages over energy, so counts and shares are approximate.", "A shell's centre is the mean energy of the middle 80% of its filled states, over all its element's atoms, and its marks are the means around their 10% and 90% points. Its count includes its share of the bonds, so a formally empty shell has one too.", "Energies are from the Fermi level, and states are counted down to −12 eV. A shell may have gaps between its marks, so its centre is a mean and needn't be a level. Weight in a distant band can pull a mark far out, and the centre too.", "Densities of states are of both spins, and are converged to about 5%, except beside narrow peaks and in dips. Those at the Fermi level are averaged over about 0.1 eV, so beside a steep edge they take in its tail.", "The rest of the states lies in shells that aren't named, such as most elements' outer s, or in no orbital, as between the atoms. Most metals' empty p shells aren't projected on, so their neighbours' counts and shares take in part of that weight.", "These states are calculated without spin–orbit coupling, which would split Au 5d."], "values": {"filled_shells": {"Pd 4d": {"electrons_per_atom": 9.4, "centre_eV": -2.13, "lower_mark_eV": -4.6, "upper_mark_eV": -0.5}, "Cu 3d": {"electrons_per_atom": 9.8, "centre_eV": -2.0, "lower_mark_eV": -3.5, "upper_mark_eV": -1.0}, "Au 5d": {"electrons_per_atom": 9.7, "centre_eV": -4.15, "lower_mark_eV": -5.8, "upper_mark_eV": -1.5}}, "states_at_the_fermi_level_per_eV_per_atom": 0.53, "mean_states_per_eV_per_atom_in_ranges_from_the_fermi_level": {"−1.5 to 0 eV": 1.57, "−0.3 to 0 eV": 0.73, "0 to 0.3 eV": 0.34, "0 to 1.5 eV": 0.28}, "shares_at_the_fermi_level_percent": {"Pd 4d": 64, "Au 5d": 14, "Cu 3d": 2, "the rest": 20}, "states_at_the_fermi_level_per_eV_per_atom_of_its_element": {"Pd 4d": 0.75, "Cu 3d": 0.1, "Au 5d": 0.17}}, "structure": {"cell": {"a": 8.448, "c": 3.959}, "sites": [["Pd", "8i", 0.3335, 0, 0], ["Cu", "2a", 0, 0, 0], ["Au", "8h", 0.3355, 0.3355, 0]], "relaxed_in": "r²SCAN", "starting_structure": "a calculated one from the Alexandria database"}, "ground_state": {"method": "r²SCAN", "program": "our DFT code", "energy_above_hull_meV_per_atom": 28, "magnetic_order": "none"}, "notes_on_the_results": {"notes": ["Within 1.5 eV of the Fermi level the density of states, per eV and atom and averaged over about 0.1 eV, is highest (2.28) at −0.85 eV. Within 1.5 eV of the Fermi level it is lowest (0.22) at +1.45 eV."]}, "run_times": {"this_property": ["Our DFT code, r²SCAN single point with density of states (9 atoms, 10×10×10 k-mesh, 18×18×18 k-mesh for the density of states): 33 s on 16 vCPUs (AMD EPYC)."]}}